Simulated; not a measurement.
{"formula": "MgTa2O6", "space_group": "P4_2/mnm", "property": "the electronic and static permittivities, Born charges and optical vibrations at Γ", "method": {"name": "the dielectric response, starting from the crystal as relaxed in RPBE", "program": "our DFT code", "run_in": "RPBE", "as_run": ["Our DFT code calculated the response to a field and the vibrations at Γ by perturbation theory in RPBE, for the relaxed crystal."], "by_quantity": ["birefringence: RPBE, of the electrons alone, at long wavelengths; in size", "refractive index: RPBE, of the electrons alone, at long wavelengths"], "in_general": "Perturbation theory gives the electronic permittivity and, except in most magnets, the Born charges. Where it can't take the ground state's functional, another stands in. Harmonic vibrations give the ions' part. Against measurements, r²SCAN's electronic permittivity was typically 5% off (HSE06's 2%), at worst 31% high or 66% low, and the top frequency 3%. Across 120 crystals, r²SCAN's static permittivity was typically 4% off below 20, and 21% above. Our DFT code gives the electrons' response and force constants. A repeat uses VASP. Our own scripts take slopes where runs give only forces or Berry phases, impose symmetry and sum rules, find the modes, and apply Gonze and Lee's formulas."}, "notes": ["Our DFT code calculated the response to a field and the vibrations at Γ by perturbation theory in RPBE, for the relaxed crystal."], "caution": "Some of these results are doubtful; see the notes after them.", "structure": {"cell": {"a": 4.815, "c": 9.306}, "sites": [["Mg", "2a", 0, 0, 0], ["Ta", "4e", 0, 0, 0.3318], ["O", "4f", 0.3128, 0.3128, 0], ["O", "8j", 0.2968, 0.2968, 0.3226]], "relaxed_in": "RPBE", "starting_structure": "a measured one from the Crystallography Open Database"}, "values": {"electronic_permittivity": 5.03, "static_permittivity": null, "refractive_index": 2.243, "birefringence": 0.098, "lowest_optical_vibration_at_Γ_in_cm⁻¹": -27, "highest_vibration_at_Γ_without_the_longitudinal_shift_in_cm⁻¹": 836, "highest_vibration_at_Γ_with_the_longitudinal_shift_in_cm⁻¹": 836}, "notes_on_the_results": {"notes": ["Electronic permittivity ε∞, with the ions held: 4.89 in the plane of a and b and 5.33 along c, with a mean of 5.03. Well below the gap and above the vibrations, the mean gives a refractive index of 2.243, and the birefringence is 0.098, with the higher index for a field along c.", "Born charges in e, as means over directions: Mg +2.41 (principal values +2.07, +2.55 and +2.61), Ta +7.17 (principal values +6.07, +7.67 and +7.77), O1 −2.60 (principal values −4.18, −2.38 and −1.25), O2 −2.89 (principal values −5.47, −1.86 and −1.33).", "The static permittivity is too unsure to count as a result. A vibration at Γ is imaginary, at 27i cm⁻¹, so in RPBE the crystal would distort, unless zero-point motion or heat holds it. The ions' response holds only at a minimum. Moving the atoms along the vibration at 27i cm⁻¹ would lower the space group to P2_1/c or C2/m, or further, depending on how its components are combined. As calculated, the static permittivity would be 40.0 in the plane of a and b and 39.9 along c, with a mean of 40.0.", "Optical vibrations at Γ, without the longitudinal shift, run from 27i to 836 cm⁻¹, and number 51. The lowest one's kinetic energy is 100% Ta, and the highest one's 99% O. With the field that a long polar wave brings, the polar vibrations reach 830 cm⁻¹ at most, so the highest frequency is still the 836 of one that isn't polar."], "on_the_method": {"caveats": ["The static permittivity is too unsure to count as a result. A vibration at Γ is imaginary, at 27i cm⁻¹, so in RPBE the crystal would distort, unless zero-point motion or heat holds it."]}}, "run_times": {"this_calculation": ["Our DFT code, RPBE DFPT Γ-point phonons, permittivity and Born charges with their ground state (18 atoms, 64 k-points, 64-point k-mesh for the density and further k-points of its own for the field's response): 29 s on 16 vCPUs (Intel Xeon)."]}}